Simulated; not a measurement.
{"formula": "Ca2MgBiN", "space_group": "P4/mmm", "property": "lattice thermal conductivity", "of": {"temperature_K": 600}, "method": {"name": "the phonons' Boltzmann equation with three-phonon, four-phonon and isotope scattering but none by electrons, and wave-like tunnelling between branches, on forces from r²SCAN", "program": "The DFT code, phono3py 4.13 and FourPhonon 1.3, with our own scripts for the force constants", "known_error": "In our test of r²SCAN near 300 K on 7 crystals with such strongly damped phonons, it was typically a factor of 1.4 from the measured value, and mostly too low. None of those was a metal or a magnet, or held hydrogen."}, "notes": ["Ca and Mg are ordered here on sites with like surroundings, over which a real sample may mix them at random. The conductivity is the ordered model's. Scattering by disorder is left out, so the disordered alloy's may be several times lower, above all where it mixes unlike masses.", "The conductivity is a mean over directions, for the perfect lattice as it is at 0 K, whether or not that survives to this temperature.", "The force constants were fitted to the forces in 102 randomly displaced supercells, without the long-range forces of Born charges, which need a gap.", "In r²SCAN the crystal has no gap, or one of under 0.1 eV. Heat that electrons carry, which is most of a good metal's, is left out, and so is their scattering of phonons. In our test, InAs, InSb and black phosphorus, whose calculated gaps are under 0.1 eV, came within 13% of their measured conductivities. Cu, TiC and θ-TaN came within 15% of the lattice's part in published calculations that have that scattering, but W was 4 times as high. Al was about 2 to 3.5 times as high as published even without it. TiN, HfN, TaC and NbC, which were checked for their high values, were 4 to 9 times as high as published lattice parts.", "The strongest bonds set the cubic forces' share, which says little of a loosely held atom.", "The carriers' medians are weighted by the heat that each mode carries, and that of the free path needn't be the product of the other two. These medians follow whichever modes still carry the heat, so more scattering can raise them.", "Branches are counted from the lowest at each wavevector.", "The phonons' mesh has 2,535 wavevectors, and a listed mode's share of the heat is that of all its equivalent wavevectors together. The modes nearest Γ also stand for the longer waves that the mesh misses, so their shares, and those of the lowest frequencies, depend on the mesh. The four-phonon rates are sampled at random, so the lifetime and share of a mode that is scattered mostly that way can be far off.", "Tunnelling between branches is in the conductivity, and is left out of the shares of the heat and of the medians.", "The heat capacity and the diffusivity too are the vibrations' alone.", "The supercells' electrons are smeared by 0.2 eV, which weakens any anomaly that comes from the Fermi surface.", "Wavevectors q are in the reciprocal axes of the conventional cell.", "The vibrations are calculated without spin–orbit coupling, which can shift them with such heavy atoms."], "caution": "Some of these results are doubtful; see the notes after them.", "structure": {"cell": {"a": 4.936, "c": 4.358}, "sites": [["Ca", "2e", 0, 0.5, 0.5], ["Mg", "1a", 0, 0, 0], ["Bi", "1c", 0.5, 0.5, 0], ["N", "1b", 0, 0, 0.5]], "relaxed_in": "r²SCAN", "starting_structure": "a calculated one from the Alexandria database"}, "values": {"conductivity_W_per_m_K": 2.4, "conductivity_by_axis_W_per_m_K": {"a": 2.3, "b": 2.3, "c": 2.7}, "isotopically_pure_conductivity_W_per_m_K": 2.4, "conductivity_in_100_nm_grains_W_per_m_K": 2.0, "conductivity_by_axis_within_one_100_nm_grain_W_per_m_K": {"a": 1.9, "b": 1.9, "c": 2.3}, "frequency_below_which_heat_is_carried_in_100_nm_grains_cm-1": {"50%": 102, "90%": 290}, "percent_of_heat_by_the_lowest_three_branches_in_100_nm_grains": 49, "lattice_thermal_diffusivity_mm2_per_s": 1.3, "isochoric_heat_capacity_MJ_per_m3_K": 1.9, "heat_carriers": {"median_free_path_nm": 4.4, "median_speed_km_per_s": 2.5, "median_lifetime_ps": 3.2, "percent_of_heat_capacity_that_carries_half_the_heat": 3.2}, "frequency_below_which_heat_is_carried_cm-1": {"50%": 62, "90%": 264}, "percent_of_heat_by_frequency_cm-1": {"0 to 50": 41, "50 to 100": 18, "100 to 150": 9, "150 to 200": 11, "200 to 250": 9, "250 to 300": 4, "300 to 350": 3, "350 to 400": 3, "over 400": 2}, "percent_of_heat_by_branch": {"1": 19, "2": 20, "3": 19, "4": 3, "5": 6, "6": 5, "7 to 15": 27}, "modes_that_carry_the_most_heat": [{"branch": 2, "at": "q = (1/13, 0, 0)", "equivalent_wavevectors": 4, "frequency_cm-1": 18, "speed_km_per_s": 3.5, "lifetime_ps": 46, "percent_of_heat": 2.9}, {"branch": 1, "at": "q = (1/13, 0, 0)", "equivalent_wavevectors": 4, "frequency_cm-1": 15, "speed_km_per_s": 2.8, "lifetime_ps": 66, "percent_of_heat": 2.7}, {"branch": 2, "at": "q = (1/13, 0, 1/15)", "equivalent_wavevectors": 8, "frequency_cm-1": 23, "speed_km_per_s": 3.0, "lifetime_ps": 31, "percent_of_heat": 2.6}, {"branch": 3, "at": "q = (1/13, 0, 1/15)", "equivalent_wavevectors": 8, "frequency_cm-1": 37, "speed_km_per_s": 4.5, "lifetime_ps": 14, "percent_of_heat": 2.5}, {"branch": 3, "at": "q = (1/13, 1/13, 0)", "equivalent_wavevectors": 4, "frequency_cm-1": 33, "speed_km_per_s": 4.0, "lifetime_ps": 27, "percent_of_heat": 2.0}, {"branch": 3, "at": "q = (1/13, 0, 0)", "equivalent_wavevectors": 4, "frequency_cm-1": 25, "speed_km_per_s": 4.5, "lifetime_ps": 18, "percent_of_heat": 1.9}, {"branch": 3, "at": "q = (0, 0, 1/15)", "equivalent_wavevectors": 2, "frequency_cm-1": 25, "speed_km_per_s": 4.8, "lifetime_ps": 27, "percent_of_heat": 1.6}, {"branch": 3, "at": "q = (1/13, 1/13, 1/15)", "equivalent_wavevectors": 8, "frequency_cm-1": 43, "speed_km_per_s": 4.1, "lifetime_ps": 12, "percent_of_heat": 1.6}], "heat_capacity_weighted_anharmonic_linewidth_percent_of_frequency": 5.4, "cubic_forces_at_classical_thermal_displacements_percent_of_harmonic": 22, "four_phonon_percent_of_heat_carrying_phonons_scattering": 22, "tunnelling_percent_of_conductivity": 10}, "ground_state": {"method": "r²SCAN", "program": "dft", "energy_above_hull_meV_per_atom": 43, "magnetic_order": "none"}, "notes_on_the_results": {"notes": ["The conductivity would be 31% higher without four-phonon scattering, and 2% lower in the relaxation-time approximation.", "Our own correction for the longest sound waves, which phono3py's mesh samples poorly, gives 8% of the conductivity.", "The grains' walls are taken to scatter every phonon. The conductivity in grains includes 0.25 W/(m K) of tunnelling, which was calculated again with the walls' scattering added to the modes' widths. The values by axis within one grain include tunnelling.", "Tunnelling isn't calculated again for the mean values without four-phonon scattering and with one isotope of each element, but is held at 0.25 W/(m K).", "By the fitted force constants, the lowest optical mode at Γ is 82 cm⁻¹, moving the atoms mostly perpendicular to c, with 44% of its kinetic energy on Mg, 28% on Bi and 24% on Ca; and the lowest mode of the waves that double the cell, at A, is 21 cm⁻¹, moving the atoms mostly perpendicular to c, with 60% of its kinetic energy on Bi, 23% on Mg and 17% on Ca. Under 40 cm⁻¹ the fit can be off by tens of cm⁻¹, and can hide a weak instability. A mode can be low because its atoms are heavy, so these shares needn't show which atom is held most loosely.", "At 600 K its phonons are strongly damped. Heat then also shifts their frequencies, which is left out, and can change the value by a third or more.", "A separate calculation of its harmonic spectrum, by frozen waves, found no imaginary mode at its own wavevectors.", "The remaining notes are on the crystal's structure and ground state.", "The ground state's bands, in r²SCAN, touch or overlap only slightly, and that functional can close a real gap."]}, "run_times": {"this_property": ["Drawing of randomly displaced supercells: 1 s on 4 vCPUs (AMD EPYC).", "r²SCAN single point, 104 runs: from 7 s (25 atoms, 30 k-points) to 42 s (30 atoms, 100 k-points) on 16 vCPUs (AMD EPYC), summing to 27 min.", "r²SCAN single point, 2 runs (20 atoms, 3×3×3 k-mesh): 19 to 22 s each on 4 vCPUs (AMD EPYC).", "phono3py and FourPhonon, phonon Boltzmann transport with three-phonon scattering and randomly sampled four-phonon processes, after a fit of force constants to given forces (5 atoms, 2,535 three-phonon q-points): 4.8 min on 16 vCPUs (AMD EPYC).", "Together these used 8.4 vCPU-hours."]}}